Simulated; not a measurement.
{"formula": "C9H5CrNO4", "space_group": "P2_1/c", "property": "point defect", "of": {"defect": "F on O's site", "site": ["O", "4e", 0.4533, 0.6182, 0.0543]}, "method": {"name": "r²SCAN+rVV10 supercell at one k-point, searched from several starting structures in PBEsol, relaxed in VASP, given its energies by single points in our DFT code, corrected for its size, and set against HSE06's band edges", "program": "VASP 6.6.1 for the supercells' structures, with our DFT code for their energies, our DFT code for the band edges and the permittivity, our DFT code for the search for higher spins, and pydefect 0.10.1 for the correction", "known_error": "Twenty donors' levels were 0.15 eV from measured ones on average, but the seven deeper than 0.1 eV were 0.4 off and the worst 1.4; formation energies were 0.5 eV off for Schottky and Frenkel pairs, nearly all in halides, and a like calculation of neutral oxygen vacancies was 0.8 eV off. All those tests but the oxygen vacancies' had VASP's energies for the supercells, and not our DFT code's. For those energies the cells weren't relaxed again in our DFT code, which would usually change the energies only slightly. A capture's relaxation and emission peak are more sensitive to that."}, "notes": ["Charges from +1 to −1 were calculated, in a supercell of 160 atoms whose images lie 11.8 Å apart. There, at one mean-value k-point, away from Γ, VASP relaxed 13 defect structures with PBEsol, and then, with r²SCAN+rVV10, the best at each charge that the defect held. A relaxation stops, often at its first step in the second functional, once it is predicted to gain under 4 meV more in the first or 8 meV in the second, and that gain is counted. One that runs out of steps may have up to 50 meV left. The size correction (after Kumagai and Oba) uses a static permittivity of 3.4 to 5.1 by axis. Of three sites it is on the one that is lowest at a charge of +1, by 0.44 and 0.71 eV in PBEsol. Its other charges were started only there, and on another site its levels may differ. Of the four sites that O has, only three were calculated."], "caution": "Some of these results are doubtful; see the notes after them.", "values": {"host_band_gap_eV": 2.69, "stable_charges": [0, -1], "further_charges_may_be_stable": true, "transition_levels": [{"charges": "0/-1", "above_valence_band_eV": 1.94, "below_conduction_band_eV": 0.76}], "formation_energy_with_fermi_level_at_valence_band_top_eV": {"0": 1.6, "-1": 3.54}, "formation_energy_with_fermi_level_in_mid_gap_eV": 1.6, "growth_for_these_energies": {"chemical_potentials_from_elements_at_0_K_eV": {"F": -3.63, "O": -2.37}, "in_equilibrium_with": ["the phases into which the crystal would decompose, in its place", "elemental C", "solid NH₄CH₂O₂N from the Materials Project", "solid NH₄HCO₃ from the Materials Project", "solid NH₄F from the Materials Project", "solid (NH₄)₄(CO₃)(HCO₃)₂·H₂O from the Materials Project"]}, "unpaired_electrons": {"0": 1, "-1": 0}, "capture_of_a_carrier": {"charge_before": -1, "captures": "hole", "zero_phonon_line_eV": 1.93, "relaxation_energy_eV": 0.46, "mean_phonon_energy_meV": 129, "huang_rhys_factor": null, "classical_barrier_to_nonradiative_capture_eV": null, "emission_peak_if_radiative_eV": 1.48, "emission_width_at_300_K_eV": 0.57}}, "structure": {"cell": {"a": 8.034, "b": 8.649, "c": 12.199, "beta": 91.98}, "sites": [["N", "4e", 0.229, 0.0442, 0.4038], ["H", "4e", 0.0557, 0.6007, 0.828], ["H", "4e", 0.1303, 0.6673, 0.5582], ["H", "4e", 0.1807, 0.5813, 0.1518], ["H", "4e", 0.1619, 0.1018, 1.0066], ["H", "4e", 0.4654, 0.1627, 0.9863], ["Cr", "4e", 0.4415, 0.5935, 0.8856], ["C", "4e", 0.0283, 0.7469, 0.5693], ["C", "4e", 0.0574, 0.6123, 0.1215], ["C", "4e", 0.074, 0.0108, 0.367], ["C", "4e", 0.1318, 0.2107, 0.9672], ["C", "4e", 0.2584, 0.1826, 0.4509], ["C", "4e", 0.3331, 0.7257, 0.3613], ["C", "4e", 0.3653, 0.1656, 0.6706], ["C", "4e", 0.3974, 0.5524, 0.7389], ["C", "4e", 0.4325, 0.2154, 0.48], ["O", "4e", 0.2458, 0.211, 0.7103], ["O", "4e", 0.2647, 0.6081, 0.3498], ["O", "4e", 0.3665, 0.5343, 0.6466], ["O", "4e", 0.4533, 0.6182, 0.0543]], "relaxed_in": "r²SCAN+rVV10", "starting_structure": "a measured one from the Crystallography Open Database"}, "ground_state": {"method": "r²SCAN+rVV10", "program": "our DFT code", "energy_above_hull_meV_per_atom": 393, "magnetic_order": "none"}, "notes_on_the_results": {"notes": ["Aligned by the mean electrostatic potential, HSE06's valence-band top lies 0.54 eV below r²SCAN+rVV10's, and its conduction-band bottom 0.43 eV above r²SCAN+rVV10's, whose gap is 1.73 eV with the supercell's settings. Unless it is said below, a deep level stays put while those edges move, so its depth changes by that edge's shift.", "The formation energies and levels are from single points in our DFT code with r²SCAN+rVV10, at the same k-point, on the structures that VASP relaxed: the perfect cell's and the defect's at charges of +1, 0 and −1. The elements' energies are our DFT code's too, as the chemical potentials are. The structures, the spins, the orbitals that decide which states count and the relaxation that follows a capture are VASP's. So are r²SCAN's own gap and band edges above, and the energy by which the perfect crystal traps a carrier, which therefore compares only roughly with the energies here.", "At a charge of +1, with two unpaired electrons and 68% of the atoms' spin on two Cr, it has 2 Cr at 1.97 to 2.06 Å and 1 H at 2.26 Å, where O had 1 C at 1.32 Å and 2 Cr at 2.07 to 2.14 Å (of which 1 C is now 2.61 Å away), and lies 0.5 Å off the site, and one C atom has moved 0.9 Å away from the defect's site. At a charge of 0, with one unpaired electron and 82% of the atoms' spin on one Cr, it has 2 Cr at 2.01 to 2.04 Å and 1 H at 2.23 Å, where O had 1 C at 1.32 Å and 2 Cr at 2.07 to 2.14 Å (of which 1 C is now 2.62 Å away), and lies 0.5 Å off the site, and one C atom has moved 1.0 Å away from the defect's site. At a charge of −1, it has 2 Cr at 2.03 Å and 1 H at 2.13 Å, where O had 1 C at 1.32 Å and 2 Cr at 2.07 to 2.14 Å (of which 1 C is now 2.63 Å away), and lies 0.5 Å off the site, and one C atom has moved 1.0 Å away from the defect's site.", "By these energies the crystal can't form from H₂, N₂ and O₂ at 1000 K and 1 bar (−0.71 eV for H, −1.03 eV for N and −1.10 eV for O), so, of the growths that its competing phases allow, the one that needs the least of those gases is taken, whether or not it is the best. These energies put the crystal 393 meV per atom above its competing phases of other formulas, so it is taken as level with them, which narrows the chemical potentials' range or fixes them.", "Where a closed shell's last filled and first empty orbitals lay close in energy and were at least partly localised, our DFT code relaxed it in r²SCAN+rVV10 both without spin and as a triplet. For the charge of +1, where they lay 0.04 eV apart, the triplet was then relaxed in VASP too, and there it lies 0.52 eV lower than the closed shell, and so takes its place. For the charge of −1, where they lay 0.69 eV apart, the triplet puts an electron into the conduction band, and so isn't counted as a state of the defect; its total energy is 0.63 eV higher than the closed shell's. No state with opposed spins and no net moment was sought.", "At a charge of −1 the defect can capture a hole from the valence-band top, which frees 1.93 eV. The atoms then move, by 2.0 amu^½ Å in mass-weighted distance, and give 0.46 eV to phonons, so the emission peaks at 1.48 eV. Of that relaxation, 0.08 eV is the correction for the cell's size, mostly for the ions' polarisation beyond it. The motion and its forces are only those within the cell. By the forces that set off that motion, the phonons' mean energy is 129 meV. That makes the band 0.57 eV wide at half its height in the cold, and 0.57 eV at 300 K. The classical barrier to capture and the Huang–Rhys factor are too sensitive to the small forces that were left on the initial structure to be given. Any error in HSE06's gap passes into these energies. Stiff modes rule the phonons' mean energy, and far softer ones the atoms' motion, so a Huang–Rhys factor made from that energy couldn't be trusted. The hole is taken from its band's edge, though by this method it first traps itself in this crystal, by 0.24 eV, which would lower the zero-phonon line by as much. In our tests in GaN, this method's emission peaks were 0.15 to 0.9 eV too low.", "At a charge of +1, but for the move of the valence-band top to HSE06's, holes are bound hardly more deeply than in the perfect crystal, if at all, and may lie on the host. So that charge isn't counted. Whether a charge more positive than 0 is stable isn't known, since that turns on an energy that this method can't give.", "These numbers aren't settled, and are only for information. With the Fermi level at the valence-band top, the formation energy came out at 1.20 eV at a charge of +1. Counted from the valence-band top, the runs put the level (+1/0) at 0.41 eV.", "No growth is in equilibrium with so unstable a crystal. Its own atoms' chemical potentials are on average 0.39 eV higher than those that are used, and one element's may be many times that, which would shift the formation energies, but not the levels. The supercell's shape and volume were held, and the strain around this F reaches its images, so the formation energies may be too high or too low.", "Each charge's spin was chosen at a k-point that splits degenerate levels, and in PBEsol unless another came close there or a triplet was run as above, so a higher one may be the true one. Only the nearest neighbours are listed, so longer bonds may be left out. In such a compound of Cr, HSE06's gap may be too wide as well as too narrow, and the levels' depths err with it. The edges' error also passes into the formation energies of charged states, and of those with a shallow or localised carrier.", "The remaining notes are on the crystal's structure and ground state.", "Its volume ends 8% smaller than in the measured structure from which it began. The calculation leaves out thermal and zero-point expansion.", "In our tests on crystals of molecules, so narrow a gap in r²SCAN+rVV10 was typically 25 to 40% narrower than HSE06's."]}, "run_times": {"this_property": ["Our DFT code, r²SCAN single point, 2 runs (80 atoms): 8 s (12 k-points) and 38 s (60 k-points) on 16 vCPUs.", "Our DFT code, r²SCAN single point with band energies, 3 runs (80 atoms): from 21 s (12 k-points, bands at 29 k-points) to 40 s (12 k-points, bands at 81 k-points) on 16 vCPUs, summing to 89 s.", "Our DFT code, HSE06 single point with band energies (80 atoms, 12 k-points, bands at 1 k-point): 5.1 min on 32 vCPUs (Intel Xeon).", "Our DFT code, r²SCAN DFPT Γ-point phonons, permittivity and Born charges with their ground state (80 atoms, 24 k-points, further k-points of its own for the field's response): 14 min on 16 vCPUs (Intel Xeon).", "pydefect, finite-size charge corrections, 16 runs: 2 to 5 s each on 4 vCPUs, summing to 48 s.", "Our DFT code, r²SCAN+rVV10 relaxation of a supercell's atoms, to compare its spins, 2 runs (160 atoms, 1 k-point): 7.4 min (5 steps) and 9.7 min (4 steps) on 4 vCPUs (Intel Xeon).", "Our DFT code, r²SCAN+rVV10 relaxation of a supercell's atoms, to compare its spins, 2 runs (160 atoms, 1 k-point, spin-polarised): 17 min (17 steps) and 26 min (13 steps) on 16 vCPUs (Intel Xeon).", "Our DFT code, r²SCAN+rVV10 single point, 4 runs (160 atoms, 1 k-point): from 69 s (charged cell) to 5.4 min on 4 vCPUs (Intel Xeon), summing to 13 min.", "Our DFT code, r²SCAN+rVV10 single point with band energies (80 atoms, 24 k-points, bands at 4 k-points): 42 s on 4 vCPUs (Intel Xeon).", "Its runs, timed or not, include those on the perfect crystal, and any on an element, but not those behind its hull of competing phases."]}}